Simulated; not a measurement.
{"formula": "KIrHCl6", "space_group": "P1", "property": "refractive index and optical absorption", "method": {"name": "r²SCAN+rVV10 by independent particles, moved to HSE06's gap, without excitons, local fields, phonons or spin–orbit coupling", "program": "The DFT code (and the DFT code for the ground state's spin–orbit coupling)", "known_error": "We have no test on magnets, and in our tests on 54 other crystals with direct gaps over 1.2 eV, it missed the refractive index measured below the gap by 3% on average."}, "notes": ["Spin–orbit coupling, which is left out, may change the gap and this spectrum.", "The onsets share the error of HSE06's gap. In our one test on a magnet of a 4d or 5d metal HSE06's gap was about 2 eV wider than the measured one, and in 44 magnetic insulators of 3d metals it missed by 0.7 eV on average.", "The remaining notes are on the crystal's structure and ground state.", "Without a U, the gap in r²SCAN+rVV10 of a compound with moments on an open d shell can be several times too narrow.", "The magnetic orders were compared without spin–orbit coupling, which is strong on Ir, and can change which is lowest.", "r²SCAN+rVV10 can choose the wrong magnetic order, or give one to a crystal that really has none."], "caution": "Some of these results are doubtful; see the notes after them.", "structure": {"cell": {"a": 6.065, "b": 6.203, "c": 6.513, "alpha": 96.76, "beta": 98.42, "gamma": 113.69}, "sites": [["K", "1a", 0, 0, 0], ["Ir", "1a", 0.8447, 0.3482, 0.4774], ["H", "1a", 0.3787, 0.3823, 0.4889], ["Cl", "1a", 0.0281, 0.5283, 0.2168], ["Cl", "1a", 0.0902, 0.139, 0.4984], ["Cl", "1a", 0.1501, 0.6505, 0.7361], ["Cl", "1a", 0.5475, 0.0402, 0.2129], ["Cl", "1a", 0.5993, 0.5643, 0.4659], ["Cl", "1a", 0.6539, 0.1666, 0.731]], "relaxed_in": "r²SCAN+rVV10", "starting_structure": "a calculated one from the Alexandria database"}, "values": {"refractive_index_at_long_wavelengths": 2.08, "electronic_permittivity": 4.38, "refractive_index_at_589_nm": 1.41, "refractive_index_at_589_nm_by_polarisation": {"at 23° from c": 1.16, "at 62° from b": 1.21, "at 31° from a": 1.84}, "birefringence_at_long_wavelengths": 0.449, "birefringence_at_589_nm": 0.679, "abbe_number": null, "onset_of_direct_absorption_at_1_per_μm_eV": 1.85, "onset_above_band_gap_eV": 0.35, "onset_of_direct_absorption_at_10_per_μm_eV": 1.94, "direct_absorption_at_589_nm_per_μm": 25, "efficiency_of_an_ideal_solar_cell_0.5_μm_thick_by_direct_absorption_percent": 22.2}, "ground_state": {"method": "r²SCAN+rVV10", "program": "The DFT code, and the DFT code for spin–orbit coupling, in r²SCAN's locally collinear form", "energy_above_hull_meV_per_atom": 44, "magnetic_order": "antiferromagnetic"}, "notes_on_the_results": {"notes": ["Every transition is moved up by 1.08 eV, which makes the least direct gap 1.50 eV, as in HSE06. That is also its band gap.", "The transition across r²SCAN+rVV10's least direct gap is forbidden or nearly so: its Kane energy 2|p|²/m is under 0.01 eV. No transition at that point up to 3.0 eV higher has a mean Kane energy of 1 eV.", "Direct absorption that is under 1 per μm, but can still matter in a thick piece, begins at the least direct gap of 1.50 eV.", "Some polarisation reaches 1 per μm at 1.76 eV, and at 3.63 eV all of them do, a spread of 1.86 eV. The first polarisation lies at 42° from b and the last at 28° from a, 77° apart. In between, the strongest absorption falls back to 1.9 per μm, at 2.26 eV.", "Up to 9 eV, the mean ε₂, smoothed by 0.1 eV, has 5 peaks, of which the lowest in energy and the most prominent are 5.7 at 2.0 eV, 3.4 at 2.7 eV, 3.5 at 5.4 eV and 3.8 at 7.2 eV.", "Light of 589 nm lies above the direct gap, so the index there is the real part of a complex one, which we haven't tested and which can change fast with the wavelength. The mean index doesn't rise from 656 nm to 486, where it is 2.94 and 2.28, so it has no Abbe number.", "The mean indices, the absorption, its onsets and the efficiency are from n and k averaged over the three principal polarisations, whose permittivities are the eigenvalues of the complex tensor. The electronic permittivity is the mean of those eigenvalues in the static limit, and so needn't be the mean index squared. At 589 nm the three polarisations have indices of 1.16, 1.21 and 1.84, and coefficients 4πk/λ of 46, 28 and 0.49 per μm. The onsets that are given for single polarisations are for linear ones, which needn't be these. Where the polarisations differ much, a real film or powder can be far from their mean, depending on its grains' size and orientation. Strong transitions at lower photon energies push at least one polarisation's ε₁ near or below zero there. Local fields and those transitions' lifetimes would move and weaken that resonance, so the values at this wavelength are only rough.", "Sunlight (AM1.5G) offers 28.9 mA/cm² above the band gap of 1.50 eV, of which a film 500 nm thick on a mirror, with no reflection at its front, absorbs 20.2. With only the radiative loss of a perfect absorber with that gap, a film's efficiency would be 22.2%. That is as uncertain as the absorption near the edge.", "The shift exceeds the gap that it corrects, so the strength of the absorption near the edge is uncertain. Where that absorption is strong, the index is uncertain too, even at long wavelengths. In a magnet one shift for all transitions is crude, and those within an ion's own shell, which colour many such crystals, are missing. If p, d or f levels of Ir form a band edge, spin–orbit coupling mixes them, which can brighten a weak or forbidden transition, though not one that parity forbids, and can shrink the spread between polarisations.", "The remaining notes are on the crystal's structure and ground state.", "The two runs' gaps are 0.46 eV with the coupling and 0.43 eV without it, and the gap that is given adds that change to the ground state's own. The spins' common axis was held where it started, and another may be lower in energy.", "With spin–orbit coupling, Ir's spin density can point many ways within each atom, and r²SCAN has no unique form for that. The run with it takes the locally collinear form, which follows the spin's direction at each point. The gap and Ir's spin can depend strongly on that choice, and on the code. The projected form, which is the DFT code's default and takes only the spin along one axis, tends to give narrower gaps, and the multicollinear form wider ones. None is known to be the most accurate."]}, "run_times": {"this_property": ["HSE06 single point with band energies (18 atoms, 18 k-points, bands at 8 k-points, spin-polarised): 62 s on 16 vCPUs (Intel Xeon).", "r²SCAN+rVV10 single point with independent-particle optics (18 atoms, 90 k-points, 159 bands, k·p interpolation between the k-points, spin-polarised): 1.9 min on 16 vCPUs (Intel Xeon).", "r²SCAN+rVV10 single point with independent-particle optics (18 atoms, 90 k-points, 1 k-point for the optics, 33 empty bands, spin-polarised): 1.9 min on 16 vCPUs (Intel Xeon).", "Together these used 78 vCPU-minutes."]}}